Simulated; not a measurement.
{"formula": "Cs2BaNp2O7", "space_group": "I4/mmm", "property": "relaxed structure and formation energy", "method": {"name": "r²SCAN", "program": "dft", "known_error": "On compounds of Pa to Cm in our tests, with or without rVV10, it missed over 50 measured formation enthalpies by 0.07 to 0.08 eV per atom and 147 volumes by 2.2% on average."}, "notes": ["A learned potential took the relaxation's first steps, and DFT finished it. No distortion of lower symmetry was looked for, except any that an order of spins or orbitals brings, so the crystal may be unstable against one.", "The values with spin–orbit coupling rest on a further run, with no atom moved and the spins started along c. All the others leave it out. With Pa to Cm we haven't tested the coupling's effect on the formation energy against measurement, and it can differ much between functionals and between programs.", "The hull is built from a list of measured and predicted phases of these elements, in the same method. Most of those were relaxed by a learned potential and then loosely by DFT, which in a few left the potential's cell as it was.", "In our tests the cohesive energies of Th to Cm missed by up to 1 eV per atom.", "A label such as O1 counts that element's sites, in the structure's order.", "The formation energy is relative to bcc Cs, bcc Ba, α-Np and O₂ molecules.", "Our list of phases has no other structure of this formula, so none was compared.", "A partly filled 5f shell has several states in r²SCAN, and a calculation can end in one that is up to 0.1 eV per atom above the lowest, with another gap and another ranking of the magnetic orders.", "The moments on neptunium are the spins alone, without the orbital moment, which opposes the spin and is usually as large or larger. The real moments on neptunium, and their order, may be quite different, or they may vanish.", "Neptunium has no stable isotope, so this crystal is radioactive.", "Its gap is called direct or indirect in the zone of the magnetic cell, which is twice as large as the crystal's primitive cell and folds its bands. r²SCAN puts the filled 5f levels of neptunium too high and the empty ones too low, so the real gap may be much wider than r²SCAN's, as it was by 1.5 to 2 eV in our tests of three dioxides.", "Its two gaps alone don't show whether spin–orbit coupling has inverted the bands.", "With spin–orbit coupling a gap in r²SCAN is usually too narrow, unless the bands are inverted, so it needn't be nearer the real one than the gap without.", "r²SCAN can choose the wrong magnetic order, or give one to a crystal that really has none."], "caution": "Some of these results are doubtful; see the notes after them.", "structure": {"cell": {"a": 4.396, "c": 23.516}, "sites": [["Cs", "4e", 0, 0, 0.1911], ["Ba", "2a", 0, 0, 0], ["Np", "4e", 0, 0, 0.4086], ["O", "2b", 0, 0, 0.5], ["O", "4e", 0, 0, 0.3257], ["O", "8g", 0, 0.5, 0.0835]], "relaxed_in": "r²SCAN", "before_relaxation": {"source": "a calculated one from the Alexandria database", "space_group": "I4/mmm", "cell": {"a": 4.403, "c": 24.02}, "sites": [["Cs", "4e", 0, 0, 0.1907], ["Ba", "2a", 0, 0, 0], ["Np", "4e", 0, 0, 0.4095], ["O", "2b", 0, 0, 0.5], ["O", "4e", 0, 0, 0.3271], ["O", "8g", 0, 0.5, 0.0831]]}}, "values": {"formation_energy_eV_per_atom": -2.982, "energy_above_hull_meV_per_atom": 24, "cohesive_energy_eV_per_atom": 5.65, "band_gap_eV": 0.79, "gap_is_direct": false, "least_direct_gap_eV": 0.82, "density_g_per_cm3": 7.23, "volume_Å3_per_atom": 18.94, "magnetic_order": "antiferromagnetic", "kind_of_order_is_decided_in_this_method": true, "net_moment_μB_per_formula_unit": 0.0, "formation_energy_with_spin_orbit_eV_per_atom": -2.997, "band_gap_with_spin_orbit_eV": 0.33, "dimensions_of_bonding": 3, "is_polar": false, "nearest_neighbours_Å": {"Np–O": 1.95, "Ba–O": 2.95, "Cs–O": 3.13}, "neighbours": {"Cs": "9 O (4 at 3.13, 1 at 3.17 and 4 at 3.35 Å)", "Ba": "12 O (8 at 2.95 and 4 at 3.11 Å) [BaO₁₂ cuboctahedron]", "Np": "6 O (1 at 1.95, 1 at 2.15 and 4 at 2.21 Å) [NpO₆ octahedron, uneven bonds, angles 85 to 95°]", "O1": "2 Np at 2.15 Å (180° apart) and 4 Ba at 3.11 Å", "O2": "1 Np at 1.95 Å and 5 Cs (4 at 3.13 and 1 at 3.17 Å)", "O3": "2 Np at 2.21 Å (170° apart), 2 Ba at 2.95 Å and 2 Cs at 3.35 Å"}, "shortest_distances_of_other_pairs_Å": {"Ba–Np": 3.78, "Cs–Np": 3.89}, "lowest_mixture_of_other_formulas": [{"formula": "Cs2NpO4", "space_group": "I4/mmm", "share_of_atoms": 0.583, "formation_energy_eV_per_atom": -2.701, "structure_is_from": "the Materials Project"}, {"formula": "BaNpO3", "space_group": "Pnma", "share_of_atoms": 0.417, "formation_energy_eV_per_atom": -3.433, "structure_is_by_analogy": true}], "energy_above_that_mixture_meV_per_atom": 24}, "notes_on_the_results": {"notes": ["Through its 12 O, Ba shares faces with 4 Ba and 8 Np, and corners with 4 Ba. Through its 6 O, Np shares faces with 4 Ba, and corners with 5 Np (Np–O–Np 170 to 180°). That count leaves out Cs.", "In rougher runs, whose k-points may differ, another magnetic order lies only 0.1 meV per Np above the one that is given, and has a gap in r²SCAN that is about 0.3 eV narrower."]}, "run_times": {"relaxation_and_ground_state": ["The learned potential PET-OMat, first guess at the structure, which DFT may not use (12 atoms): 8 s on 4 vCPUs (AMD EPYC).", "r²SCAN single point, 5 runs (12 atoms): from 20 s (128 k-points, light settings) to 78 s (128 k-points, spin-polarised, light settings) on 4 vCPUs, summing to 3.9 min.", "r²SCAN single point, 16 runs (spin-polarised): from 10 s (24 atoms, 64 k-points, light settings) to 99 s (24 atoms, 256 k-points) on 16 vCPUs, summing to 12 min.", "r²SCAN relaxation, 2 runs (spin-polarised): 96 s (12 atoms, 243 k-points, 8 steps) and 2.5 min (24 atoms, 48 k-points, 6 steps) on 16 vCPUs (Intel Xeon).", "r²SCAN single point with band energies, 3 runs (24 atoms, spin-polarised): from 63 s (32 k-points, bands at 11 k-points) to 2.9 min (256 k-points, bands at 76 k-points) on 16 vCPUs (Intel Xeon), summing to 5.8 min.", "r²SCAN+SOC single point with band energies, 2 runs (24 atoms, 32 k-points): 4.3 min (bands at 11 k-points) and 33 min (with a search for the band edges over many further k-points) on 16 vCPUs.", "Together these used 16 vCPU-hours."]}}